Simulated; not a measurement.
{"formula": "Cu0.25Ag0.75GaS2", "space_group": "I-42d", "property": "random alloy", "of": {"alloy": "Cu1-xAgxGaS2", "x": 0.75}, "method": {"name": "r²SCAN on a special quasirandom cell of 128 atoms, at 0 K and without the entropy of mixing; the gap is HSE06's without spin–orbit coupling, self-consistent on one k-point, plus what a dense mesh adds in the end members, and with degenerate band edges averaged", "program": "The DFT code, and icet 4.0 for the arrangement", "known_error": "In our tests on 14 alloys of tetrahedral semiconductors, the gap (with spin–orbit coupling, where that was calculated) was on average 0.2 eV narrower than the measured one (mostly at low temperature); outside the nitrides the bowing was on average 0.1 eV off, and usually too small; and six alloys' interaction parameters lay on average 0.03 eV from those fitted to phase diagrams, usually above."}, "notes": ["The distances are means over each shared site's 4 nearest atoms.", "The formation energy is relative to fcc Ag, fcc Cu, α-Ga and orthorhombic S₈."], "structure": {"cell": {"a": 5.623, "c": 10.498}, "sites": [[{"Cu": 0.25, "Ag": 0.75}, "4a", 0, 0, 0], ["Ga", "4b", 0, 0, 0.5], ["S", "8d", 0.2794, 0.25, 0.125]], "relaxed_in": "r²SCAN", "starting_structure": "one between the relaxed CuGaS2 and AgGaS2, both begun in the structure of CuGaS2, which is a measured one from the Crystallography Open Database"}, "values": {"band_gap_eV": 2.11, "band_gap_with_spin_orbit_eV": 2.1, "gap_type": "direct", "valence_top_at": "Γ", "conduction_bottom_at": "Γ", "bowing_at_this_x_eV": 0.6, "end_members_gaps_in_this_structure_eV": {"CuGaS2": 2.15, "AgGaS2": 2.25}, "mixing_energy_meV_per_atom": 10.6, "interaction_parameter_eV_per_shared_site": 0.226, "formation_energy_eV_per_atom": -0.643, "density_g_per_cm3": 4.61, "volume_Å3_per_atom": 20.75, "volume_above_vegards_law_percent": -0.1, "mean_nearest_neighbour_distances_Å": {"Cu–S": 2.34, "Ag–S": 2.54}}, "ground_state": {"method": "r²SCAN", "program": "dft", "energy_above_hull_meV_per_atom": 11}, "notes_on_the_results": {"notes": ["The structure is the supercell's average, in CuGaS2's symmetry, and the atoms lie up to 0.23 Å from its sites. A learned potential took the relaxation's first steps, and DFT finished it."]}, "run_times": {"this_property": ["r²SCAN single point, 2 runs (8 atoms): 7 s (75 k-points, spin-polarised) and 12 s (245 k-points) on 4 vCPUs.", "r²SCAN relaxation (8 atoms, 75 k-points, 4 steps): 6 s on 4 vCPUs (AMD EPYC 9R45).", "r²SCAN single point with band energies, 2 runs (8 atoms, 75 k-points): 4 s (bands at 3 k-points) and 11 s (bands at 61 k-points) on 4 vCPUs (AMD EPYC).", "The learned potential PET-MAD, first guess at the structure, which DFT may not use (8 atoms): 11 s on 4 vCPUs (AMD EPYC).", "r²SCAN single point, 5 runs (8 atoms): from 7 s (75 k-points, spin-polarised) to 10 s (128 k-points) on 4 vCPUs (AMD EPYC), summing to 40 s.", "r²SCAN relaxation, 2 runs (8 atoms, 75 k-points, 5 steps): 9 s each on 4 vCPUs (AMD EPYC).", "r²SCAN relaxation (128 atoms, 2×2×2 k-mesh, 4 steps): 2.4 min on 16 vCPUs (AMD EPYC).", "r²SCAN single point with band energies, 4 runs (8 atoms): from 4 s (16 k-points, bands at 2 k-points) to 10 s (75 k-points, bands at 38 k-points) on 4 vCPUs (AMD EPYC), summing to 26 s.", "r²SCAN single point with band energies (128 atoms, 1 k-point, bands at 1 k-point): 37 s on 16 vCPUs (AMD EPYC).", "The learned potential PET-MAD, relaxations of the shaken end members, with the choice of their supercell (128 atoms): 79 s on 4 vCPUs (Intel Xeon).", "HSE06 single point with band energies, 4 runs (8 atoms, bands at 2 k-points): from 14 s (16 k-points) to 20 s (5×5×5 k-mesh) on 16 vCPUs (AMD EPYC), summing to 68 s.", "icet and the learned potential PET-MAD, search for a special quasirandom structure, and its relaxation to start DFT from (128 atoms): 2.0 min on 4 vCPUs (Intel Xeon).", "r²SCAN+SOC single point with band energies, 2 runs (8 atoms, 16 k-points, bands at 2 k-points): 9 to 10 s each on 4 vCPUs (AMD EPYC).", "HSE06 single point with unfolded bands (128 atoms, 1 k-point, bands at 1 k-point): 27 min on 32 vCPUs (AMD EPYC).", "Together these used 16 vCPU-hours.", "Its runs, timed or not, include those on its pure end members."]}}